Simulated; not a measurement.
{"formula": "ZrIn3", "space_group": "I4/mmm", "property": "surface energy and work function", "of": {"face": "(1 0 1)", "terminations": ["In, with In at 0.52 Å, In at 1.05 Å and Zr at 1.61 Å beneath it as cut", "In, with In at 0.53 Å and Zr at 1.09 Å beneath it as cut"]}, "method": {"name": "r²SCAN on a slab", "program": "dft", "known_error": "In our r²SCAN tests, work functions were 0.2 eV too low on average and up to 0.7 (37 faces of 16 crystals), and five elements' mean surface energies within 21% of measurement; compounds' are untested."}, "notes": ["The surface stress is rough: in our test on one face of a metal, it went from 0.8 to 1.9 N/m with the mesh and the thickness.", "The cut breaks 23.6 In–In (3.06 to 3.24 Å) and 18.9 Zr–In (3.06 to 3.30 Å) bonds per nm², for the two new faces together.", "The slab's two sides differ, so its energy and stress are their means, and any pair of numbers is in the order of the terminations.", "The slab is bare and stoichiometric. A learned potential (PET-OMat) chose its cut and starting positions, from which r²SCAN relaxed it, with its middle held. A reconstruction may have been missed, and no other thickness was tried."], "structure": {"cell": {"a": 4.321, "c": 19.09}, "sites": [["Zr", "4e", 0, 0, 0.1191], ["In", "4c", 0, 0.5, 0], ["In", "4d", 0, 0.5, 0.25], ["In", "4e", 0, 0, 0.3764]], "relaxed_in": "r²SCAN", "starting_structure": "a calculated one from the Materials Project", "slab": {"atoms": 24, "thickness_A": 12.6, "surface_cell": {"a": 4.32, "b": 10.02, "gamma": 102.4}}}, "values": {"mean_surface_energy_J_per_m2": 1.08, "work_function_eV": [4.49, 4.08], "mean_tensile_surface_stress_averaged_over_directions_N_per_m": 2.2, "outer_atoms_move_out_from_slab_middle_A": [{"In": 0.15}, {"In": -0.14}]}, "ground_state": {"method": "r²SCAN", "program": "dft", "energy_above_hull_meV_per_atom": 0, "magnetic_order": "none"}, "notes_on_the_results": {"notes": ["Another cut of this face gives 1.08 J/m²."]}, "run_times": {"this_property": ["The learned potential PET-OMat, first guess at the structure, which DFT may not use (8 atoms): 8 s on 4 vCPUs (AMD EPYC).", "The learned potential PET-OMat, screening and relaxations of candidate slabs, 3 runs (at most 112 atoms): from 27 s (1 face) to 2.7 min (14 faces) on 16 vCPUs, summing to 3.9 min.", "r²SCAN relaxation in a fixed cell, 4 runs (cell with vacuum): from 17 s (16 atoms, 81 k-points, 5 steps) to 84 s (48 atoms, 18 k-points, 6 steps) on 16 vCPUs (AMD EPYC), summing to 3.4 min.", "r²SCAN single point, 6 runs: from 16 s (16 atoms, 169 k-points, cell with vacuum) to 73 s (48 atoms, 39 k-points, cell with vacuum) on 16 vCPUs (AMD EPYC), summing to 4.3 min.", "r²SCAN single point, 2 runs (8 atoms): 48 s (1,183 k-points) and 94 s (1,248 k-points) on 4 vCPUs (AMD EPYC).", "Together these used 3.3 vCPU-hours.", "These runs were for 4 cuts of its faces together."]}}